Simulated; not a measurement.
{"title": "Dissociative adsorption, on bare Ir(111): MoF₆ dissociates at its bond to F", "sort": "dissociative adsorption", "process": "Steps of this sort occur in chemical vapour and atomic layer deposition. These molecules and this surface are one of many combinations that were calculated for comparison, and need not be a working process.", "equation": "MoF₆ → MoF₅* + F*", "notation": "A star marks what is bound to the surface.", "surface": "bare Ir(111)", "molecules": ["MoF₆, molybdenum hexafluoride"], "series": [{"series": "on several surfaces: MoF₆ dissociates at its bond to F", "what_changes": "the surface", "here": "bare Ir(111)"}, {"series": "on bare Ir(111): MF₆ dissociates at its bond to F", "what_changes": "the central atom M", "here": "Mo"}, {"series": "on bare Ir(111): MoL₆ dissociates at its bond to L", "what_changes": "the ligand L", "here": "F"}], "method": {"slab": "The slab was cut from the bulk crystal, with 4 atomic layers. The lowest 2 are held at the bulk's places. The cell has r²SCAN+rVV10's own lattice constants. For this record DFT relaxed all but the 32 held atoms of the slab's 64 (Ir₆₄), in a periodic cell of 10.84 by 10.84 Å at 120° (1.02 nm²) that is 25 Å high.", "dft": "Plane-wave PAW DFT in our DFT code, with a cutoff of 570 eV (around which the plane waves fade out), a 3×3 mesh of k-points shifted from Γ by 0.5 and 0.5 of a step, Gaussian smearing of 0.2 eV and a dipole correction. Each gas is one molecule in a box, at the same cutoff. Structures were converged on r²SCAN+rVV10's own forces, to 0.03 eV/Å unless a doubt says otherwise, by our optimiser, in which a learned potential only chooses the next point. Each energy is then a single point with a search for lower electronic states, magnetic ones included. The values in rev-vdW-DF2 and RPBE are such single points on r²SCAN+rVV10's structures, and not those methods' own minima or saddles. RPBE has no dispersion term, so can put a state that dispersion binds, as it does a large adsorbed molecule, far too high.", "search": "Paths were searched with the potential PET-MAD (PET-MAD-S 1.6, learned from r²SCAN without spin), with D3(BJ) added. From 6 choices of reacting atoms it relaxed 218 poses with the bonds half made, tried to climb from 32 of them to saddles, and drove the bonds from 20 other starts, and found 34 paths, repeats included. The choices were of these sorts: over one Ir atom; with the molecule's Mo brought to an Ir atom bonded to nine Ir, and its F to an Ir atom bonded to nine Ir; with only the ligand brought to an Ir atom bonded to nine Ir. A second learned potential made 163 further searches for saddles and relaxed 200 poses of the adsorbed gas. 5 of the lowest paths were then tried in DFT. The record gives one that runs downhill from the gas if there is one, and otherwise the lowest, preferring those without side reactions. Each saddle has a negative curvature in DFT, and was followed down on both sides. A lower path, or another reaction altogether, may exist. Any barrier between the gas and the path's start wasn't searched for in DFT.", "zero_point_terms": "They are harmonic, from the vibrations of 9 atoms at and around the reacting bonds, with all the others held. Each is for r²SCAN+rVV10's own states, and needn't suit a method whose value is between others.", "warnings": "The optimiser's points go through the program's interface for dynamics, which can warn of a trajectory's energy whenever the search jumps to an unrelated structure. A real change of electronic state at a given structure shows against its single point, and is then listed as a doubt."}, "known_errors": ["This sort of step missed our check against measurements. Against 10 barriers from the gas to the dissociation of H₂, CH₄ and NH₃ on elemental metals, derived from experiments, r²SCAN+rVV10 was off by 0.34 eV on average (55% of their mean size), and too low in 9. Of 24 differences over 0.3 eV between those cases, r²SCAN+rVV10 had the right sign in 24, and was off by 0.26 eV (35%) on average. Most of the references are for a rigid face, where ours relaxes. That of H₂ on Ru is on the way in from the gas, where ours is a later saddle. No precursor was checked.", "In 97 random steps of this kind, searched with one potential, a second search with twice the tries found a path more than 0.1 eV lower, or one with no barrier, in 16, where barriers averaged 0.9 eV. Three slower ones hadn't ended, and neither search can find a mechanism that wasn't among its routes.", "On our structures, mostly of non-metals, VASP's single points repeated 133 of r²SCAN+rVV10's barriers to 0.008 eV on average (1% of their mean size), and 159 reaction energies to 0.012 eV (1%). A finer k-mesh moved such values by under 0.01 eV on average (under 1%), and by 0.17 eV at most.", "Energies are electronic ones, extrapolated to no smearing, with no zero-point, thermal or entropy terms and no spin–orbit coupling. They hold for this slab and coverage, and the slab's size wasn't varied for this case."], "doubts": ["Some of these results are doubtful; see the notes after them."], "reacting_bonds": {"site_and_mechanism": "with the molecule's Mo brought to an Ir atom bonded to nine Ir, and its F to an Ir atom bonded to nine Ir", "bonds_to_break": ["Mo65–F66"], "pairs_that_the_search_drew_together": ["Mo65–Ir52", "F66–Ir51"]}, "outcome": "One saddle was found on the path.", "values": [{"quantity": "barrier", "definition": "The energy of the saddle less that of the adsorbed complex. The path itself starts 0.35 eV above the latter, and no barrier between those two was calculated.", "eV": {"r²SCAN+rVV10": 0.44, "rev-vdW-DF2": 0.4, "RPBE": 0.77}, "agreement": "The slab's 2 methods with dispersion span 0.04 eV, or 9% of r²SCAN+rVV10's value.", "zero_point_term_to_add_eV": {"r²SCAN+rVV10": 0.01}}, {"quantity": "saddle's energy from the gas", "definition": "The energy of the saddle less that of the reactants apart. It's negative where the saddle lies below the gas's level.", "eV": {"r²SCAN+rVV10": -0.7, "rev-vdW-DF2": -0.05, "RPBE": 1.29}, "agreement": "The slab's 2 methods with dispersion agree on the sign, and span 0.65 eV, or 93% of r²SCAN+rVV10's value. RPBE, without dispersion, has the opposite sign to r²SCAN+rVV10.", "zero_point_term_to_add_eV": {"r²SCAN+rVV10": -0.01}}, {"quantity": "reverse barrier", "definition": "The energy of the saddle less that of the path's end.", "eV": {"r²SCAN+rVV10": 0.07, "rev-vdW-DF2": 0.1, "RPBE": 0.17}, "agreement": "The slab's 2 methods with dispersion span 0.03 eV.", "zero_point_term_to_add_eV": {"r²SCAN+rVV10": 0.0}}, {"quantity": "largest rise", "definition": "Each method's own largest rise from one state to a later one, between the reactants and the products, among the states that it calculated. In r²SCAN+rVV10 it's from the adsorbed complex to the saddle.", "eV": {"r²SCAN+rVV10": 0.44, "rev-vdW-DF2": 0.4, "RPBE": 1.29}, "agreement": "The slab's 2 methods with dispersion span 0.04 eV, or 9% of r²SCAN+rVV10's value.", "zero_point_term_to_add_eV": {"r²SCAN+rVV10": 0.01}}, {"quantity": "adsorption energy", "definition": "The energy of the adsorbed complex less that of the reactants apart. It's negative where the gas binds, before it reacts. Only places near the reacting sites were searched.", "eV": {"r²SCAN+rVV10": -1.14, "rev-vdW-DF2": -0.45, "RPBE": 0.52}, "agreement": "The slab's 2 methods with dispersion agree on the sign, and span 0.69 eV, or 61% of r²SCAN+rVV10's value. RPBE, without dispersion, has the opposite sign to r²SCAN+rVV10.", "zero_point_term_to_add_eV": {"r²SCAN+rVV10": -0.02}}, {"quantity": "reaction energy", "definition": "The energy of the path's end less that of the reactants apart. It's negative where the step releases energy. The product is the minimum in which this path ends, and may not be the lowest.", "eV": {"rev-vdW-DF2": -0.15, "RPBE": 1.11}, "zero_point_term_to_add_eV": {"r²SCAN+rVV10": -0.01}}, {"quantity": "reaction energy to the lowest product found", "definition": "The same equation's energy, to the lowest product of a separate search over sites and conformers, which a learned potential proposed and DFT relaxed. No path to that product was calculated. This case's series take this value. Its route or site, before it relaxed: over one Ir atom. In it Mo65 is bonded to F68, F69, F66, F70, F71 and Ir49; F67 is bonded to Ir51.", "eV": {"r²SCAN+rVV10": -0.9, "rev-vdW-DF2": -0.28, "RPBE": 0.96}, "agreement": "The slab's 2 methods with dispersion agree on the sign, and span 0.62 eV, or 69% of r²SCAN+rVV10's value. RPBE, without dispersion, has the opposite sign to r²SCAN+rVV10."}], "rate_constants": {"about": "log₁₀ of rates in s⁻¹ over one saddle at one site, by harmonic transition-state theory. Each takes its method's energies, and r²SCAN+rVV10's quantum vibrations of the atoms that the zero-point terms cover, with those under 50 cm⁻¹ raised to that. The spread is that of the methods with dispersion. It isn't the whole error, since tunnelling, other paths, anharmonic motion and the other atoms' entropy are left out. None is given where a barrier is too low for the theory, or from a molecule that the method binds by under 3kT. They haven't been checked against measurements, and aren't rates of growth or etching.", "tables": [{"of": "From the gas over the saddle. It's for a free site and an ideal gas at 1 Torr, and holds while adsorbed molecules mostly desorb again. None is given where they would mostly fill the site.", "rates": [{"celsius": 100, "log10_per_second": {"r²SCAN+rVV10": null, "rev-vdW-DF2": 0.8, "RPBE": -17.3}}, {"celsius": 200, "log10_per_second": {"r²SCAN+rVV10": null, "rev-vdW-DF2": 0.8, "RPBE": -13.5}}, {"celsius": 300, "log10_per_second": {"r²SCAN+rVV10": null, "rev-vdW-DF2": 0.8, "RPBE": -11.0}}, {"celsius": 400, "log10_per_second": {"r²SCAN+rVV10": null, "rev-vdW-DF2": 0.8, "RPBE": -9.2}}]}, {"of": "From the adsorbed complex over the saddle. The molecule can desorb instead, so this doesn't rank gases by how readily they react.", "rates": [{"celsius": 100, "log10_per_second": {"r²SCAN+rVV10": 5.6, "rev-vdW-DF2": 6.1, "RPBE": null}, "spread_in_decades": 0.5}, {"celsius": 200, "log10_per_second": {"r²SCAN+rVV10": 6.8, "rev-vdW-DF2": 7.3, "RPBE": null}, "spread_in_decades": 0.5}, {"celsius": 300, "log10_per_second": {"r²SCAN+rVV10": 7.7, "rev-vdW-DF2": 8.0, "RPBE": null}, "spread_in_decades": 0.3}, {"celsius": 400, "log10_per_second": {"r²SCAN+rVV10": 8.2, "rev-vdW-DF2": 8.6, "RPBE": null}, "spread_in_decades": 0.4}]}, {"of": "Backwards from the path's end over the saddle.", "rates": [{"celsius": 100, "log10_per_second": {"r²SCAN+rVV10": 11.1, "rev-vdW-DF2": 10.7, "RPBE": 9.6}, "spread_in_decades": 0.4}, {"celsius": 200, "log10_per_second": {"r²SCAN+rVV10": 11.3, "rev-vdW-DF2": 10.9, "RPBE": 10.1}, "spread_in_decades": 0.4}, {"celsius": 300, "log10_per_second": {"r²SCAN+rVV10": 11.4, "rev-vdW-DF2": 11.1, "RPBE": 10.4}, "spread_in_decades": 0.3}, {"celsius": 400, "log10_per_second": {"r²SCAN+rVV10": 11.5, "rev-vdW-DF2": 11.2, "RPBE": 10.6}, "spread_in_decades": 0.3}]}]}, "states": {"about": "All of these are r²SCAN+rVV10's, unless a key names another method. An atom's number is its place in the cell, and a bonded neighbour is any atom within about 1.3 times the sum of the covalent radii, which at a saddle can be a mere contact. Energies count from the surface before the step, with any arriving gas far away. An imaginary wavenumber is from DFT's curvature along a direction that the optimiser's model gave, so its size is a lower limit. Atoms' moments are Hirshfeld's. Where a molecule has no bound empty level, its LUMO is a state of its box. A d band's centre is taken from 10 eV below the Fermi level to 5 eV above. The dipole is the whole cell's, and is positive where its positive end is on top.", "in_order": [{"state": "the surface before the step", "is": "a minimum", "bonded_neighbours_Å": {"Ir51": "9 Ir at 2.68 to 2.71", "Ir52": "9 Ir at 2.68 to 2.71"}, "bader_charges_e": {"Ir51": -0.07, "Ir52": -0.07}, "work_function_eV": 5.63, "d_band_centres_from_the_fermi_level_eV": {"Ir51": -2.39, "Ir52": -2.39}, "dipole_e_Å": 0.01}, {"state": "the arriving gas", "is": "a molecule of MoF₆", "lengths_Å": {"Mo65–F66": 1.83}, "bonded_neighbours_Å": {"Mo65": "F70 1.83, F71 1.83, F67 1.83, F69 1.83, F68 1.83, F66 1.83", "F66": "Mo65 1.83"}, "bader_charges_e": {"Mo65": 3.25, "F66": -0.54}, "homo_lumo_gap_eV": {"r²SCAN+rVV10": 4.87}}, {"state": "the adsorbed complex", "is": "a minimum off the path, the lowest that was found with the gas whole, which may lie at another site", "energy_eV": -1.14, "lengths_Å": {"Mo65–F66": 1.96, "F69–Ir53": 2.19, "F66–Ir52": 2.22}, "bonded_neighbours_Å": {"Ir52": "F66 2.22, 9 Ir at 2.67 to 2.75", "Ir53": "F69 2.19, 9 Ir at 2.67 to 2.75", "Mo65": "F67 1.82, F71 1.82, F70 1.85, F68 1.96, F66 1.96, F69 1.98", "F66": "Mo65 1.96, Ir52 2.22", "F69": "Mo65 1.98, Ir53 2.19"}, "bader_charges_e": {"Ir52": 0.14, "Ir53": 0.15, "Mo65": 2.87, "F66": -0.66, "F69": -0.67, "sum over the atoms from the gas": -0.81}, "moments_muB": {"cell": 1.02, "Ir52": 0.0, "Ir53": 0.0, "Mo65": 0.84, "F66": 0.02, "F69": 0.03}, "work_function_eV": 6.12, "dipole_e_Å": -0.27, "other_bonds_since_the_reactants": "Ir49–F68, Ir52–F66 and Ir53–F69 formed"}, {"state": "the path's start", "is": "a minimum", "energy_eV": -0.79, "lengths_Å": {"Mo65–F66": 2.13, "Mo65–Ir52": 2.42, "F66–Ir51": 2.16}, "other_bonds_since_the_reactants": "Ir49–F68 and Ir64–F70 formed, and Mo65–F68 lengthened by over a fifth"}, {"state": "the saddle", "is": "a saddle", "energy_eV": -0.7, "lengths_Å": {"Mo65–F66": 2.68, "Mo65–Ir52": 2.39, "F66–Ir51": 1.99}, "imaginary_wavenumber_per_cm": 102, "bonded_neighbours_Å": {"Ir51": "F66 1.99, 9 Ir at 2.69 to 2.75", "Ir52": "Mo65 2.39, 9 Ir at 2.71 to 2.83", "Mo65": "F69 1.82, F71 1.82, F67 1.87, F70 2.08, F68 2.11, Ir52 2.39", "F66": "Ir51 1.99"}, "bader_charges_e": {"Ir51": 0.29, "Ir52": -0.24, "Mo65": 2.59, "F66": -0.62, "sum over the atoms from the gas": -0.96}, "work_function_eV": 6.47, "dipole_e_Å": -0.46, "other_bonds_since_the_reactants": "Ir49–F68 and Ir64–F70 formed"}, {"state": "the path's end", "is": "a minimum", "lengths_Å": {"Mo65–F66": 3.31, "Mo65–Ir52": 2.37, "F66–Ir51": 1.95}, "bonded_neighbours_Å": {"Ir51": "F66 1.95, 9 Ir at 2.69 to 2.75", "Ir52": "Mo65 2.37, 9 Ir at 2.72 to 2.89", "Mo65": "F71 1.82, F69 1.82, F67 1.88, F70 2.03, F68 2.06, Ir52 2.37", "F66": "Ir51 1.95"}, "bader_charges_e": {"Ir51": 0.33, "Ir52": -0.28, "Mo65": 2.61, "F66": -0.59, "sum over the atoms from the gas": -0.94}, "work_function_eV": 6.52, "dipole_e_Å": -0.5, "other_bonds_since_the_reactants": "Ir49–F68 and Ir64–F70 formed"}]}, "structures": {"about": "Positions in Å of the reacting groups and the atoms that hold them, with the vacuum along +z. The slab is periodic in its plane, so two bonded atoms may be printed a cell apart. The minima and saddles are r²SCAN+rVV10's.", "the path's start": "Ir49 0.03 6.27 12.63; Ir51 2.71 1.58 12.63; Ir52 1.34 3.91 12.66; Ir64 -1.38 3.90 12.58; Mo65 1.04 3.68 15.05; F66 2.53 2.20 14.69; F67 0.28 4.38 16.59; F68 0.52 5.79 14.63; F69 2.59 4.43 15.64; F70 -1.03 3.85 14.61; F71 0.33 2.03 15.48", "the saddle": "Ir49 0.02 6.28 12.61; Ir51 2.72 1.58 12.63; Ir52 1.34 3.92 12.75; Ir64 -1.39 3.90 12.58; Mo65 0.93 3.85 15.10; F66 2.71 1.90 14.59; F67 0.20 4.60 16.64; F68 0.46 5.86 14.65; F69 2.58 4.31 15.73; F70 -1.09 3.88 14.65; F71 0.46 2.16 15.59", "the path's end": "Ir49 0.01 6.28 12.59; Ir51 2.73 1.56 12.63; Ir52 1.34 3.93 12.82; Ir64 -1.40 3.90 12.58; Mo65 0.82 4.01 15.13; F66 2.90 1.50 14.57; F67 0.16 4.77 16.71; F68 0.34 5.96 14.67; F69 2.52 4.27 15.76; F70 -1.16 3.89 14.70; F71 0.59 2.27 15.60"}, "notes_on_the_results": {"doubts": ["By the path's start, Ir49–F68 formed, and Mo65–F68 lengthened by over a fifth too. The equation doesn't show that, and the energies include it.", "Another proposed path, which might be lower, came to nothing in DFT. The path has a hump, at which no saddle was found."]}, "run_times": ["search for the step's paths with the learned potential PET-MAD and D3(BJ) (71 atoms): 3,061 s on 16 vCPUs (AMD EPYC).", "first guesses at the step's saddles with the learned potential PET-MAD and D3(BJ) (71 atoms): 225 s on 16 vCPUs (Intel Xeon).", "searches for saddles and their ends with a learned potential, and not DFT, 3 runs (71 atoms): 27 to 417 s each on one shared H100.", "turning groups about their bonds, with no energies: 2 s on 4 vCPUs (Intel Xeon).", "relaxations with a learned potential, and not DFT, 2 runs (71 atoms): 22 to 28 s each on one shared H100.", "checks of the proposed structures with the learned potential PET-MAD and D3(BJ), 2 runs (71 atoms): 15 to 84 s each on 8 vCPUs (AMD EPYC, Intel Xeon).", "r²SCAN+rVV10 relaxation in our DFT code, with the learned potential PET-MAD choosing the steps, 9 runs (64 to 71 atoms): 95 to 1,272 s each on 16 vCPUs (AMD EPYC, Intel Xeon).", "r²SCAN+rVV10 single point in our DFT code, with a search for lower electronic states, 12 runs (64 to 71 atoms): 545 to 4,384 s each on 16 vCPUs (AMD EPYC, AMD EPYC 9755, Intel Xeon).", "r²SCAN+rVV10 relaxation of a molecule in our DFT code, with the learned potential PET-MAD choosing the steps (7 atoms): 20 s on 8 vCPUs (AMD EPYC).", "r²SCAN+rVV10 single point of a molecule in our DFT code, with a search for lower electronic states (7 atoms): 27 s on 8 vCPUs (AMD EPYC).", "r²SCAN+rVV10 search for saddles and their ends in our DFT code, with the learned potential PET-MAD choosing the steps (71 atoms): 19,474 s on 16 vCPUs (AMD EPYC).", "r²SCAN+rVV10 relaxation in our DFT code, with the learned potential PET-MAD choosing the steps, 2 runs (71 atoms): 2,316 to 2,449 s each on 32 vCPUs (AMD EPYC 9755, Intel Xeon).", "r²SCAN+rVV10 single point in our DFT code, with a search for lower electronic states, 2 runs (71 atoms): 585 to 795 s each on 32 vCPUs (Intel Xeon).", "search for the lowest product with the learned potential PET-MAD and D3(BJ) (71 atoms): 428 s on 16 vCPUs (AMD EPYC).", "rev-vdW-DF2 single point in our DFT code, with a search for lower electronic states, 2 runs (64 to 71 atoms): 251 to 747 s each on 16 vCPUs (AMD EPYC, Intel Xeon).", "RPBE single point in our DFT code, with a search for lower electronic states, 2 runs (64 to 71 atoms): 260 to 865 s each on 16 vCPUs (AMD EPYC, Intel Xeon).", "rev-vdW-DF2 single point of a molecule in our DFT code, with a search for lower electronic states (7 atoms): 30 s on 8 vCPUs (AMD EPYC).", "RPBE single point of a molecule in our DFT code, with a search for lower electronic states (7 atoms): 18 s on 8 vCPUs (AMD EPYC).", "rev-vdW-DF2 single points on 3 structures in our DFT code, with a search for lower electronic states (71 atoms): 1,450 s on 32 vCPUs (AMD EPYC 9755).", "RPBE single points on 3 structures in our DFT code, with a search for lower electronic states (71 atoms): 1,303 s on 32 vCPUs (AMD EPYC 9755).", "r²SCAN+rVV10 force constants by finite differences in our DFT code (71 atoms): 4,303 s on 32 vCPUs (AMD EPYC).", "r²SCAN+rVV10 force constants by finite differences in our DFT code, 3 runs (64 to 71 atoms): 601 to 7,553 s each on 16 vCPUs (AMD EPYC, Intel Xeon).", "r²SCAN+rVV10 force constants by finite differences in our DFT code (7 atoms): 226 s on 8 vCPUs (AMD EPYC)."]}